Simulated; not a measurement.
{"formula": "Ag5ZnSn", "space_group": "P4/mmm", "property": "Mössbauer parameters", "of": {"nucleus": "119Sn"}, "method": {"name": "r²SCAN", "program": "dft", "known_error": "In our tests its isomer shifts missed 27 measured ones by 0.12 mm/s on average, and its splittings were typically a quarter off, and too large for tin(II)."}, "notes": ["The parameters are for atoms at rest. Velocities are for the γ ray of 23.87 keV. The splitting has the sign of eQVzz, for the excited level's tabulated quadrupole moment Q of −132 mb (Stone, IAEA, INDC(NDS)-0833, 2021).", "The isomer shift is against CaSnO₃ or SnO₂, from the density at the nucleus by a straight line that is fitted to the measured shifts of 27 sites. How well it ranks similar crystals hasn't been tested.", "Spin–orbit coupling is left out, which can move the gradients at and beside Sn. In our tests it moved some heavy elements' by next to nothing, and Bi's in Bi₂Se₃ by over half.", "The remaining notes are on the crystal's structure and ground state.", "r²SCAN puts grey tin, the reference for Sn, about 0.1 eV per atom too far below white tin, the metal (against the real difference in Mehl et al., arXiv:2010.07168). So a metal's formation energy can be about 0.1 eV too high for each Sn atom, as our fit to measured intermetallics also finds, with a wide scatter. That changes its energy above the hull only where elemental Sn is a competing phase."], "values": {"sites": {"Sn": {"isomer_shift_mm_per_s": 2.08, "quadrupole_splitting_mm_per_s": 0.31, "Vzz_1e21_V_per_m2": -3.71, "asymmetry": 0, "Vzz_axis": "along c"}}}, "structure": {"cell": {"a": 4.324, "c": 6.974}, "sites": [["Ag", "1a", 0, 0, 0], ["Ag", "4i", 0, 0.5, 0.2876], ["Zn", "1b", 0, 0, 0.5], ["Sn", "1c", 0.5, 0.5, 0]], "relaxed_in": "r²SCAN", "starting_structure": "a calculated one from the Alexandria database"}, "ground_state": {"method": "r²SCAN", "program": "dft", "energy_above_hull_meV_per_atom": 96, "magnetic_order": "none"}, "notes_on_the_results": {"notes": ["At Sn, a coarser mesh of k-points changes the quadrupole splitting by 0.07 mm/s.", "By Löwdin's projections, Sn's valence shell holds 1.68 s and 3.29 p electrons, of which the p orbital along the axis of Vzz holds 1.13 electrons, and the two across it 1.08 each on average. These counts move charge from anions to cations, so they compare only between sites with like neighbours, and to about 0.03 electron. In our tests an imbalance of under 0.2 electron followed the gradient poorly. In a few test crystals an s electron was worth about +3.6 mm/s of shift, and a p electron −0.4."]}, "run_times": {"this_property": ["r²SCAN single point with electric field gradients (7 atoms, 3,072 k-points): 14 s on 16 vCPUs (AMD EPYC).", "r²SCAN single point with electric field gradients (7 atoms, 1,440 k-points): 23 s on 4 vCPUs (AMD EPYC).", "r²SCAN single point (7 atoms, 640 k-points): 19 s on 4 vCPUs (Intel Xeon).", "Together these used 6.5 vCPU-minutes."]}}